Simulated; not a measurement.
{"formula": "Sc4In3Sn", "space_group": "Pmma", "property": "Mössbauer parameters", "of": {"nucleus": "119Sn"}, "method": {"name": "r²SCAN", "program": "dft", "known_error": "In our tests its isomer shifts missed 27 measured ones by 0.12 mm/s on average, and its splittings were typically a quarter off, and too large for tin(II)."}, "notes": ["The parameters are for atoms at rest. Velocities are for the γ ray of 23.87 keV. The splitting has the sign of eQVzz, for the excited level's tabulated quadrupole moment Q of −132 mb (Stone, IAEA, INDC(NDS)-0833, 2021).", "The hyperfine field rests on the calculated magnetic order, leaves out its orbital and dipolar parts, and isn't given as a value. At Sb in Pd₂MnSb it was 15% too large (Phys. Rev. C 13, OSTI 7362589).", "The isomer shift is against CaSnO₃ or SnO₂, from the density at the nucleus by a straight line that is fitted to the measured shifts of 27 sites. How well it ranks similar crystals hasn't been tested.", "Spin–orbit coupling is left out, which can move the gradients at and beside In and Sn. In our tests it moved some heavy elements' by next to nothing, and Bi's in Bi₂Se₃ by over half.", "The gradients are those of the magnetic state, whose order, uneven filling of the orbitals or slight distortion can give a site a gradient or an asymmetry that the structure's symmetry forbids.", "The remaining notes are on the crystal's structure and ground state.", "r²SCAN can give a metal moments that are too large, or that the real one lacks, and can choose the wrong order."], "caution": "The crystal's structure or ground state is in some doubt; see the notes after the results.", "structure": {"cell": {"a": 10.299, "b": 6.459, "c": 5.378}, "sites": [["Sc", "4g", 0, 0.2502, 0], ["Sc", "4k", 0.25, 0.2505, 0.3507], ["In", "2c", 0, 0, 0.5], ["In", "2e", 0.25, 0, 0.8543], ["In", "2f", 0.25, 0.5, 0.8604], ["Sn", "2d", 0, 0.5, 0.5]], "relaxed_in": "r²SCAN", "starting_structure": "a calculated one from the Alexandria database"}, "values": {"sites": {"Sn": {"isomer_shift_mm_per_s": 1.85, "quadrupole_splitting_mm_per_s": 1.49, "Vzz_1e21_V_per_m2": -17.3, "asymmetry": 0.5, "Vzz_axis": "at 46° to its shortest bond (to Sc)", "contact_hyperfine_field_T": null}}}, "ground_state": {"method": "r²SCAN", "program": "dft", "energy_above_hull_meV_per_atom": 62, "magnetic_order": "ferromagnetic", "kind_of_order_is_decided_in_this_method": false}, "notes_on_the_results": {"notes": ["At Sn the calculation gives a contact hyperfine field of −11.0 T, counted as positive along the crystal's net spin moment.", "By Löwdin's projections, Sn's valence shell holds 1.38 s and 3.03 p electrons, of which the p orbital along the axis of Vzz holds 1.19 electrons, and the two across it 0.92 each on average. These counts move charge from anions to cations, so they compare only between sites with like neighbours, and to about 0.03 electron. In our tests such counts followed large changes of a gradient, but not always those of about 10%. In a few test crystals an s electron was worth about +3.6 mm/s of shift, and a p electron −0.4.", "The remaining notes are on the crystal's structure and ground state.", "The magnetic order is undecided, since the lowest states are too close to rank with confidence."]}, "run_times": {"this_property": ["r²SCAN single point with electric field gradients, 2 runs (16 atoms, spin-polarised): 77 s (252 k-points) and 2.5 min (540 k-points) on 16 vCPUs (Intel Xeon).", "r²SCAN single point (16 atoms, 256 k-points, spin-polarised): 1.7 min on 16 vCPUs (Intel Xeon).", "Together these used 87 vCPU-minutes."]}}